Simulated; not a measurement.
{"formula": "Ni2Cu2Zn7", "space_group": "Imm2", "property": "optical response and colour of a metal", "method": {"name": "r²SCAN", "program": "dft", "known_error": "In our tests on 21 metals, its reflectance near 633 nm missed the measured one by 4 percentage points in the median, but by 19 to 28 in copper, TiN and AuAl₂, and in an earlier test by 38 in VN."}, "notes": ["The spectrum is that of independent particles, without local fields or spin–orbit coupling. The free electrons' damping isn't calculated, but taken as 0.1 eV. The transitions between bands are smeared by 0.1 eV, and their lifetimes, which would smooth peaks and dips, are left out.", "A reflectance is a flat surface's at normal incidence, and the colour is that of its mirror reflection in daylight. They and ε are means over polarisations. The film is free-standing and has that mean ε, and the sunlight is AM1.5G. The sphere is far smaller than the wavelength, and a value for a range is a mean over photon energy.", "The lowest plasmon is taken as the first energy at which ε₁ rises through zero with an ε₂ under 2, or under 5 if that zero is sharp. The strongest peak of energy loss can lie far higher. Over 8 eV ε₁ often grazes zero, so the plasmon can be many eV wide, and another zero could have counted. Its energy hasn't been tested against measurement."], "structure": {"cell": {"a": 3.977, "b": 10.954, "c": 6.481}, "sites": [["Ni", "4d", 0, 0.2082, 0], ["Cu", "2a", 0, 0, 0.2172], ["Cu", "2b", 0, 0.5, 0.0086], ["Zn", "2a", 0, 0, 0.8424], ["Zn", "4d", 0, 0.1454, 0.5143], ["Zn", "4d", 0, 0.3465, 0.297], ["Zn", "4d", 0, 0.3578, 0.705]], "relaxed_in": "r²SCAN", "starting_structure": "a calculated one from the Alexandria database"}, "values": {"unscreened_plasma_energy_of_free_electrons_eV": 6.31, "least_unscreened_plasma_energy_over_polarisations_eV": 5.34, "polarisation_of_plasmon_and_onset": "along a", "lowest_plasmon_eV": 13.27, "interband_onset_eV": null, "reflectance_percent": {"450 nm": 57, "550 nm": 59, "633 nm": 67, "650 nm": 69}, "permittivity_at_633_nm": {"ε1": -12, "ε2": 17}, "interband_ε2": {"0.5 eV": 61, "0.75 eV": 38, "1 eV": 34, "1.25 eV": 29, "1.5 eV": 27, "2 eV": 16, "3 eV": 12, "5 eV": 6.4}, "plasmonic_quality_−ε1/ε2_at_633_nm": 0.68, "colour_CIELAB": {"L*": 82, "a*": 5, "b*": 3, "C*": 5}, "sunlight_absorbed_by_an_opaque_piece_percent": 30, "daylight_through_a_10_nm_film_percent": 26, "width_of_hyperbolic_range_eV": 0.0, "absorption_of_a_small_sphere_in_water_um2_per_um3": {"400 to 700 nm": 17, "700 to 1350 nm": 3.5}, "mean_interband_ε2_from_800_to_2500_nm": 35}, "ground_state": {"method": "r²SCAN", "program": "dft", "energy_above_hull_meV_per_atom": 60, "magnetic_order": "none"}, "notes_on_the_results": {"notes": ["The free electrons' plasma energy is 6.31 eV (6.9 along a, 5.3 along b and 6.6 along c). The plasmon is given for light polarised along a, where the crystal conducts best. With the transitions between bands, the lowest plasmon lies at 13.27 eV, where that polarisation's ε₁ rises through zero and ε₂, with the free electrons' part, is 1.0.", "For light polarised along a, the ε₂ of the transitions between bands is already over 1 at 0.3 eV, the lowest energy that is looked at, so no onset is given. A clear window, in which it stays under 1 just above the plasmon, is looked for only where the plasmon lies under 5 eV.", "At 633 nm, depending on the polarisation, it reflects 65% along a, 68% along b and 69% along c, a contrast of 4 points.", "The absorption of a small sphere of it in water has no strong, clear peak between 0.5 and 5 eV, but rises to 79 μm² per μm³ by 5 eV. The sphere's plasmon needs ε₁ near −3.5 and a small ε₂."]}, "run_times": {"this_property": ["r²SCAN single point with independent-particle optics (11 atoms, 480 k-points, 240-point k-mesh for the optics, 137 bands, k·p interpolation between the k-points): 2.8 min on 4 vCPUs (AMD EPYC)."]}}